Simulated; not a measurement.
{"formula": "Gd2Cu2In", "space_group": "P4/mbm", "property": "surface energy and work function", "of": {"face": "(1 1 0)", "terminations": ["Gd, with 2 In at 0.81 Å beneath it as cut", "Cu, with Gd2Cu2 at 1.26 Å beneath it as cut"]}, "method": {"name": "r²SCAN on a slab", "program": "dft", "known_error": "In our r²SCAN tests on four faces of Fe and Ni, work functions were 0.25 to 1.0 eV too low, and Fe's mean surface energy matched measurement; other magnets' are untested."}, "notes": ["The slab was started in the crystal's magnetic order, and no other was tried at the face.", "The surface stress is rough: in our test on one face of a metal, it went from 0.8 to 1.9 N/m with the mesh and the thickness.", "The moments are sizes, for each element's outermost atoms, however deep those lie. Each is within a sphere whose radius is about 0.4 of its atom's shortest bond, so a change in that bond at the face changes the value by that alone.", "The cut breaks 14.7 Gd–Cu (2.92 to 2.95 Å), 9.8 Cu–In (2.99 Å), 9.8 Gd–In (3.37 Å) and 2.5 Gd–Gd (3.68 Å) bonds per nm², for the two new faces together.", "The slab's two sides differ, so its energy and stress are their means, and any pair of numbers is in the order of the terminations.", "The slab is bare and stoichiometric. A learned potential (PET-OMat, with Tb for Gd) chose its cut and starting positions, from which r²SCAN relaxed it, with its middle held. A reconstruction may have been missed, and no other thickness was tried.", "The remaining notes are on the crystal's structure and ground state.", "r²SCAN can choose the wrong magnetic order in a metal."], "values": {"mean_surface_energy_J_per_m2": 1.27, "work_function_eV": [3.45, 4.06], "mean_tensile_surface_stress_averaged_over_directions_N_per_m": 1.1, "outer_atoms_move_out_from_slab_middle_A": [{"Gd": -0.07}, {"Cu": -0.09}], "moment_within_spheres_of_topmost_atoms_μB": [{"Gd": 7.27}, {"Gd": 7.23}], "their_moment_within_spheres_in_the_crystal_μB": [{"Gd": 7.17}, {"Gd": 7.17}]}, "structure": {"cell": {"a": 7.494, "c": 3.845}, "sites": [["Gd", "4g", 0.1738, 0.6738, 0], ["Cu", "4h", 0.3809, 0.8809, 0.5], ["In", "2b", 0, 0, 0.5]], "relaxed_in": "r²SCAN", "starting_structure": "a calculated one from the Open Quantum Materials Database", "slab": {"atoms": 20, "thickness_A": 10.6, "surface_cell": {"a": 3.85, "b": 10.6, "gamma": 90.0}}}, "ground_state": {"method": "r²SCAN", "program": "dft", "energy_above_hull_meV_per_atom": 0, "magnetic_order": "ferromagnetic"}, "notes_on_the_results": {"notes": ["Another cut of this face gives 1.32 J/m², as the mean of its two sides.", "Another cut of this face gives 1.33 J/m²."]}, "run_times": {"this_property": ["The learned potential PET-OMat, first guess at the structure, which DFT may not use (10 atoms): 11 s on 4 vCPUs (AMD EPYC).", "The learned potential PET-OMat, screening and relaxations of candidate slabs, 3 runs (at most 96 atoms): from 42 s (1 face) to 3.3 min (11 faces) on 16 vCPUs (AMD EPYC), summing to 5.2 min.", "r²SCAN relaxation in a fixed cell, 5 runs (spin-polarised, cell with vacuum): from 73 s (20 atoms, 40 k-points, 4 steps) to 5.5 min (40 atoms, 20 k-points, 6 steps) on 16 vCPUs, summing to 15 min.", "r²SCAN single point, 9 runs (spin-polarised): from 41 s (10 atoms, 1,170 k-points) to 3.6 min (40 atoms, 48 k-points, cell with vacuum) on 16 vCPUs, summing to 18 min.", "Together these used 10 vCPU-hours.", "These runs were for 5 cuts of its faces together."]}}